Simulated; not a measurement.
{"formula": "BaMn2Se3", "space_group": "Cmcm", "property": "electric field gradients and quadrupole couplings", "method": {"name": "r²SCAN+rVV10", "program": "dft", "known_error": "In our tests on 74 crystals, none a known magnet or with a U, 83 quadrupole couplings lay typically 10% from the measured ones, but small ones can be far off, and in four salts with nearly degenerate d orbitals Fe's Mössbauer splittings were mostly 1.6 to 3 times too large."}, "notes": ["The gradients are for atoms at rest. Vzz is the tensor's principal value of largest size. A coupling is the size of eQVzz/h, for the isotope's tabulated quadrupole moment Q (Stone, IAEA, INDC(NDS)-0833, 2021). A site's number counts its element's sites in the structure's order.", "The gradients are those of the magnetic state, whose order, uneven filling of the orbitals or slight distortion can give a site a gradient or an asymmetry that the structure's symmetry forbids. Where it makes a site's atoms differ, the largest is given. An NQR line leaves out the hyperfine field of that order, which would split it.", "The remaining notes are on the crystal's structure and ground state.", "Without a U, the gap in r²SCAN+rVV10 of a compound with moments on an open d shell can be several times too narrow.", "r²SCAN+rVV10 can choose the wrong magnetic order, or give one to a crystal that really has none."], "caution": "Some of these results are doubtful; see the notes after them.", "structure": {"cell": {"a": 4.179, "b": 14.121, "c": 10.056}, "sites": [["Ba", "4c", 0, 0.2489, 0.25], ["Mn", "4a", 0, 0, 0], ["Mn", "4c", 0, 0.5276, 0.25], ["Se", "4c", 0, 0.9291, 0.25], ["Se", "8f", 0, 0.3706, 0.5515]], "relaxed_in": "r²SCAN+rVV10", "starting_structure": "a calculated one from the Open Quantum Materials Database"}, "values": {"sites": {"Ba": {"Vzz_1e21_V_per_m2": -1.06, "asymmetry": 0.44, "isotope": "137Ba", "quadrupole_coupling_size_MHz": 6.05, "highest_NQR_line_MHz": 3.12}, "Mn1": {"Vzz_1e21_V_per_m2": -1.13, "asymmetry": 0.83, "Vzz_axis": "towards a neighbouring Se", "isotope": "55Mn", "quadrupole_coupling_size_MHz": 9.01, "highest_NQR_line_MHz": 2.45}, "Mn2": {"Vzz_1e21_V_per_m2": -1.72, "asymmetry": 0.74, "Vzz_axis": "along c", "isotope": "55Mn", "quadrupole_coupling_size_MHz": 13.7, "highest_NQR_line_MHz": 3.78}, "Se1": {"Vzz_1e21_V_per_m2": -1.48, "asymmetry": 0.15}, "Se2": {"Vzz_1e21_V_per_m2": -4.12, "asymmetry": 0.1}}}, "ground_state": {"method": "r²SCAN+rVV10", "program": "dft", "energy_above_hull_meV_per_atom": 26, "magnetic_order": "antiferromagnetic"}, "notes_on_the_results": {"notes": ["By Löwdin's projections, Mn1's d orbitals hold 5.36 electrons, and dxy + dx²−y² − (dxz + dyz)/2 − dz² is −0.02, with z along the axis of Vzz; Mn2's d orbitals hold 5.44 electrons, and dxy + dx²−y² − (dxz + dyz)/2 − dz² is −0.04, with z along the axis of Vzz. These counts move charge from anions to cations, so they compare only between sites with like neighbours, and to about 0.03 electron. A positive imbalance makes Vzz more positive, but uneven p orbitals, which aren't counted, often outweigh it.", "Where the asymmetry is near 1, Vzz's sign and axis say little."]}, "run_times": {"this_property": ["r²SCAN+rVV10 single point with electric field gradients (24 atoms, 72 k-points, spin-polarised): 44 s on 16 vCPUs (AMD EPYC).", "r²SCAN+rVV10 single point (24 atoms, 72 k-points, spin-polarised): 60 s on 16 vCPUs (AMD EPYC).", "Together these used 28 vCPU-minutes."]}}